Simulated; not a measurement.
{"formula": "Zr4O", "space_group": "R-3", "property": "electric field gradients and quadrupole couplings", "method": {"name": "r²SCAN", "program": "dft", "known_error": "In our tests on 74 crystals, 83 quadrupole couplings of various elements lay typically 10% from the measured ones, and within 25% four times in five, though small ones can be far off."}, "notes": ["The gradients are for atoms at rest. Vzz is the tensor's principal value of largest size. A coupling is the size of eQVzz/h, for the isotope's tabulated quadrupole moment Q (Stone, IAEA, INDC(NDS)-0833, 2021). A site's number counts its element's sites in the structure's order."], "caution": "Some of these results are doubtful; see the notes after them.", "structure": {"cell": {"a": 5.653, "c": 31.114}, "sites": [["Zr", "18f", 0.0011, 0.3302, 0.2076], ["Zr", "18f", 0.0016, 0.3427, 0.3747], ["O", "3a", 0, 0, 0], ["O", "6c", 0, 0, 0.25]], "relaxed_in": "r²SCAN", "starting_structure": "a calculated one from the Materials Project"}, "values": {"sites": {"Zr1": {"Vzz_1e21_V_per_m2": -4.59, "asymmetry": 0.51, "isotope": "91Zr", "quadrupole_coupling_size_MHz": 19.5, "highest_NQR_line_MHz": 5.6}, "Zr2": {"Vzz_1e21_V_per_m2": -3.9, "asymmetry": 0.92, "isotope": "91Zr", "quadrupole_coupling_size_MHz": 16.6, "highest_NQR_line_MHz": 4.45}, "O1": {"Vzz_1e21_V_per_m2": -0.49, "asymmetry": 0.0, "Vzz_axis": "along c", "isotope": "17O", "quadrupole_coupling_size_MHz": 0.304, "highest_NQR_line_MHz": 0.091}, "O2": {"Vzz_1e21_V_per_m2": -0.28, "asymmetry": 0.0, "Vzz_axis": "along c", "isotope": "17O", "quadrupole_coupling_size_MHz": 0.174, "highest_NQR_line_MHz": 0.052}}}, "ground_state": {"method": "r²SCAN", "program": "dft", "energy_above_hull_meV_per_atom": 0, "magnetic_order": "none"}, "notes_on_the_results": {"notes": ["By Löwdin's projections, O1's p orbital along the axis of Vzz holds 1.65 electrons, and the two across it 1.63 each on average; O2's p orbital along the axis of Vzz holds 1.65 electrons, and the two across it 1.64 each on average. These counts move charge from anions to cations, so they compare only between sites with like neighbours, and to about 0.03 electron. In our tests an imbalance of under 0.2 electron followed the gradient poorly.", "At Zr1 and Zr2, a coarser mesh of k-points may change the gradient by up to a quarter, or by 0.04 × 10²¹ V/m² where it is small.", "Where the asymmetry is near 1, Vzz's sign and axis say little."]}, "run_times": {"this_property": ["r²SCAN single point with electric field gradients, 2 runs (15 atoms): 10 s (392 k-points) and 16 s (722 k-points) on 16 vCPUs (AMD EPYC).", "r²SCAN single point (15 atoms, 392 k-points): 14 s on 16 vCPUs (AMD EPYC).", "Together these used 11 vCPU-minutes."]}}